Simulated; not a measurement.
{"formula": "Sr2Mg2Ni15", "space_group": "R-3m", "property": "electric field gradients and quadrupole couplings", "method": {"name": "r²SCAN", "program": "our DFT code", "known_error": "In our tests on 74 crystals, none a known magnet or with a U, 83 quadrupole couplings lay typically 10% from the measured ones, but small ones can be far off, and in four salts with nearly degenerate d orbitals Fe's Mössbauer splittings were mostly 1.6 to 3 times too large."}, "notes": ["The gradients are for atoms at rest. Vzz is the tensor's principal value of largest size. A coupling is the size of eQVzz/h, for the isotope's tabulated quadrupole moment Q (Stone, IAEA, INDC(NDS)-0833, 2021). A site's number counts its element's sites in the structure's order.", "The gradients are those of the magnetic state, whose order, uneven filling of the orbitals or slight distortion can give a site a gradient or an asymmetry that the structure's symmetry forbids. Where it makes a site's atoms differ, the largest is given. An NQR line leaves out the hyperfine field of that order, which would split it.", "The remaining notes are on the crystal's structure and ground state.", "r²SCAN can give a metal moments that are too large, or that the real one lacks, and can choose the wrong order."], "caution": "Some of these results are doubtful; see the notes after them.", "structure": {"cell": {"a": 8.486, "c": 12.206}, "sites": [["Sr", "6c", 0, 0, 0.3522], ["Mg", "6c", 0, 0, 0.1046], ["Ni", "9d", 0.5, 0, 0.5], ["Ni", "18f", 0.2911, 0, 0], ["Ni", "18h", 0.1644, 0.8356, 0.1766]], "relaxed_in": "r²SCAN", "starting_structure": "a calculated one from the Alexandria database"}, "values": {"sites": {"Sr": {"Vzz_1e21_V_per_m2": 6.64, "asymmetry": 0.0, "isotope": "87Sr", "quadrupole_coupling_size_MHz": 49.0, "highest_NQR_line_MHz": 8.16}, "Mg": {"Vzz_1e21_V_per_m2": 2.27, "asymmetry": 0.0, "Vzz_axis": "along c (towards a neighbouring Mg)", "isotope": "25Mg", "quadrupole_coupling_size_MHz": 10.9, "highest_NQR_line_MHz": 3.28}, "Ni1": {"Vzz_1e21_V_per_m2": 0.2, "asymmetry": 0.63, "isotope": "61Ni", "quadrupole_coupling_size_MHz": 0.791, "highest_NQR_line_MHz": 0.421}, "Ni2": {"Vzz_1e21_V_per_m2": -1.51, "asymmetry": 0.46, "isotope": "61Ni", "quadrupole_coupling_size_MHz": 5.91, "highest_NQR_line_MHz": 3.06}, "Ni3": {"Vzz_1e21_V_per_m2": -1.26, "asymmetry": 0.36, "isotope": "61Ni", "quadrupole_coupling_size_MHz": 4.92, "highest_NQR_line_MHz": 2.51}}}, "ground_state": {"method": "r²SCAN", "program": "our DFT code", "energy_above_hull_meV_per_atom": 56, "magnetic_order": "ferromagnetic"}, "notes_on_the_results": {"notes": ["The gradient at Ni1, Ni2 and Ni3 is less sure than the known error says. In our repeats of gradients over 0.3 × 10²¹ V/m² that passed our other checks, our DFT code's and VASP's sizes differed by over a quarter at 17 of 48 sites of Ni and 12 of 44 of Ir, against 4% of all others.", "At Sr, Ni1, Ni2 and Ni3, a coarser mesh of k-points may change the gradient by up to a quarter, or by 0.04 × 10²¹ V/m² where it is small."]}, "run_times": {"this_property": ["Our DFT code, r²SCAN single point with electric field gradients, 2 runs (19 atoms, spin-polarised): 2.6 min (400 k-points) and 2.9 min (864 k-points) on 16 vCPUs (Intel Xeon)."]}}